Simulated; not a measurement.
{"formula": "Rb2NaIrCl6", "space_group": "P-3m1", "property": "band gap", "method": {"name": "HSE06, without phonons or spin–orbit coupling, but for the values that name the coupling", "program": "dft", "known_error": "We have no test on such crystals, and in our tests on nine compounds of Pd, Pt or Ir without moments, none an oxide, fluoride or chloride, HSE06 missed the measured gap by 0.3 eV on average, either way."}, "notes": ["If this gap lies between the filled and the empty d levels of Ir, excitations within that shell can absorb light far below it.", "The change that spin–orbit coupling makes to the gap is from HSE06 made self-consistent with it."], "structure": {"cell": {"a": 6.945, "c": 6.43}, "sites": [["Rb", "2d", "1/3", "2/3", 0.2957], ["Na", "1a", 0, 0, 0], ["Ir", "1b", 0, 0, 0.5], ["Cl", "6i", 0.1613, 0.8387, 0.7111]], "relaxed_in": "r²SCAN+rVV10", "starting_structure": "a calculated one, made by putting other elements into a structure from the Materials Project or the Crystallography Open Database and relaxing it with the learned potential PET-OMat"}, "values": {"band_gap_eV": 3.52, "gap_type": "indirect", "valence_top_at": "M", "conduction_bottom_at": "L", "least_direct_gap_eV": 3.58, "least_direct_gap_at": "L", "band_gap_with_spin_orbit_eV": 3.39, "gap_type_with_spin_orbit": "direct, or nearly so", "least_direct_gap_with_spin_orbit_eV": 3.39}, "ground_state": {"method": "r²SCAN+rVV10", "program": "dft", "energy_above_hull_meV_per_atom": 0, "band_gap_eV": 2.3, "band_gap_with_spin_orbit_eV": 2.16, "magnetic_order": "none"}, "run_times": {"this_property": ["HSE06 single point with band energies, 2 runs (10 atoms): 7 s (18 k-points, bands at 2 k-points) and 9 s (48 k-points, bands at 1 k-point) on 16 vCPUs (AMD EPYC).", "HSE06+SOC single point with band energies (10 atoms, 18 k-points, bands at 2 k-points): 81 s on 16 vCPUs (Intel Xeon).", "Together these used 26 vCPU-minutes."]}}